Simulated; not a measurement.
{"formula": "NbCuSi2", "space_group": "P4/nmm", "property": "electric field gradients and quadrupole couplings", "method": {"name": "r²SCAN", "program": "dft", "known_error": "In our tests on 74 crystals, 83 quadrupole couplings of various elements lay typically 10% from the measured ones, and within 25% four times in five, though small ones can be far off."}, "notes": ["The gradients are for atoms at rest. Vzz is the tensor's principal value of largest size. A coupling is the size of eQVzz/h, for the isotope's tabulated quadrupole moment Q (Stone, IAEA, INDC(NDS)-0833, 2021). A site's number counts its element's sites in the structure's order."], "caution": "Some of these results are doubtful; see the notes after them.", "structure": {"origin_choice": 2, "cell": {"a": 3.575, "c": 8.738}, "sites": [["Nb", "2c", 0.25, 0.25, 0.2736], ["Cu", "2a", 0.75, 0.25, 0], ["Si", "2b", 0.75, 0.25, 0.5], ["Si", "2c", 0.25, 0.25, 0.8171]], "relaxed_in": "r²SCAN", "starting_structure": "a calculated one from the Alexandria database"}, "values": {"sites": {"Nb": {"Vzz_1e21_V_per_m2": -2.68, "asymmetry": 0.0, "isotope": "93Nb", "quadrupole_coupling_size_MHz": 20.7, "highest_NQR_line_MHz": 3.46}, "Cu": {"Vzz_1e21_V_per_m2": 1.78, "asymmetry": 0.0, "Vzz_axis": "along c", "isotope": "63Cu", "quadrupole_coupling_size_MHz": 9.47, "highest_NQR_line_MHz": 4.73}, "Si1": {"Vzz_1e21_V_per_m2": -3.45, "asymmetry": 0.0}, "Si2": {"Vzz_1e21_V_per_m2": 3.94, "asymmetry": 0.0}}}, "ground_state": {"method": "r²SCAN", "program": "dft", "energy_above_hull_meV_per_atom": 0, "magnetic_order": "none"}, "notes_on_the_results": {"notes": ["By Löwdin's projections, Cu's d orbitals hold 9.69 electrons, and dxy + dx²−y² − (dxz + dyz)/2 − dz² is +0.03, with z along the axis of Vzz. These counts move charge from anions to cations, so they compare only between sites with like neighbours, and to about 0.03 electron. A positive imbalance makes Vzz more positive, but uneven p orbitals, which aren't counted, often outweigh it.", "At Nb, Si1 and Si2, a coarser mesh of k-points may change the gradient by up to a quarter, or by 0.04 × 10²¹ V/m² where it is small."]}, "run_times": {"this_property": ["r²SCAN single point with electric field gradients (8 atoms, 3,468 k-points): 8 s on 16 vCPUs (AMD EPYC).", "r²SCAN single point with electric field gradients (8 atoms, 1,620 k-points): 19 s on 4 vCPUs (AMD EPYC).", "r²SCAN single point (8 atoms, 768 k-points): 12 s on 4 vCPUs (AMD EPYC).", "Together these used 4.2 vCPU-minutes."]}}